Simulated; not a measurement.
{"formula": "TlAgTeO3", "space_group": "Iba2", "property": "core-level binding energy in X-ray photoemission", "of": {"line": "Ag 3d5/2"}, "method": {"name": "HSE06 without the valence electrons' spin–orbit coupling, with a core electron taken out of one atom in a supercell of 48 atoms, and the valence electrons relaxed (ΔSCF)", "program": "dft", "known_error": "In our tests without moments, this calculation in HSE06 put 15 measured lines of elements past Ti too low by 0.4 to 2.8 eV, so only differences between one element's crystals should be set against measurements."}, "notes": ["The hole leaves the supercell charged. The DFT code adds 0.41 eV for its periodic images, with the electrons' permittivity of 5.3 to 5.5 that it gives in r²SCAN.", "Counted from the valence band's top, an energy tells as much of that top as of the atom's charge, and a spectrum that is counted from the Fermi level would lie higher.", "The energies are the calculation's own, with no measured line to set their scale. In the supercell, the DFT code's search for a lower state of the electrons was off. Satellites, vibrations and surfaces are left out.", "The remaining notes are on the crystal's structure and ground state.", "r²SCAN+rVV10 puts Cu's and Ag's filled d levels too high, so such a compound's gap is typically 0.8 to 1.5 eV too narrow, and can close.", "With spin–orbit coupling a gap in r²SCAN+rVV10 is usually too narrow, so it needn't be nearer the real one than the gap without."], "caution": "The crystal's structure or ground state is in some doubt; see the notes after the results.", "values": {"binding_energy_from_the_valence_band_top_eV": 364.01, "counted_from": "the valence band's top"}, "structure": {"cell": {"a": 11.119, "b": 14.885, "c": 5.036}, "sites": [["Tl", "8c", 0.1172, 0.0915, 0], ["Ag", "8c", 0.1138, 0.2385, 0.4719], ["Te", "8c", 0.133, 0.3961, 0.9539], ["O", "8c", 0.1082, 0.2721, -0.0046], ["O", "8c", 0.1532, 0.3941, 0.5825], ["O", "8c", 0.2019, 0.0995, 0.536]], "relaxed_in": "r²SCAN+rVV10", "starting_structure": "a calculated one from the Materials Project"}, "ground_state": {"method": "r²SCAN+rVV10", "program": "dft", "energy_above_hull_meV_per_atom": 50, "magnetic_order": "none"}, "notes_on_the_results": {"notes": ["The same calculation in plain r²SCAN gives 366.78 eV. Part of that difference is the core's own, and alike in all of the element's crystals.", "The remaining notes are on the crystal's structure and ground state.", "The ground state's band edges weren't searched for again with spin–orbit coupling, so its gap with that may be too wide."]}, "run_times": {"this_property": ["HSE06 single point (24 atoms, 18 k-points): 49 s on 16 vCPUs (AMD EPYC).", "r²SCAN DFPT permittivity and Born charges with their ground state (24 atoms, 48 k-points, further k-points of its own for the field's response): 47 s on 16 vCPUs (AMD EPYC).", "pydefect, image-charge correction: 2 s on 4 vCPUs (AMD EPYC).", "HSE06 ΔSCF core-level binding energy from a ground state and a spin-polarised core-hole run (48 atoms, 9 k-points): 20 min on 32 vCPUs (Intel Xeon).", "r²SCAN+rVV10 single point (24 atoms, 18 k-points): 37 s on 4 vCPUs (Intel Xeon).", "r²SCAN single point (24 atoms, 18 k-points): 14 s on 4 vCPUs (AMD EPYC).", "r²SCAN ΔSCF core-level binding energy from a ground state and a spin-polarised core-hole run (48 atoms, 9 k-points): 67 s on 16 vCPUs (AMD EPYC).", "Together these used 11 vCPU-hours."]}}